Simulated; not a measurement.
{"formula": "NdPS", "space_group": "Pnma", "property": "point defect", "of": {"defect": "O on S's site", "site": ["S", "4c", 0.0124, 0.25, 0.3175]}, "method": {"name": "r²SCAN supercell at one k-point, searched from several starting structures in PBEsol, corrected for its size, and set against HSE06's band edges", "program": "VASP 6.6.1, with our DFT code for the band edges and the permittivity, and pydefect 0.10.1 for the correction"}, "notes": ["An electron that might trap itself beside it wasn't sought. Only the nearest neighbours are listed, so longer bonds may be left out.", "The remaining notes are on the crystal's structure and ground state.", "Nd is calculated as trivalent, with its 4f electrons held in the core, so their moment and levels are left out. Its PAW file is pslibrary's, regenerated with an added f projector that was set by agreement with VASP."], "caution": "Some of these results are doubtful; see the notes after them.", "structure": {"cell": {"a": 5.586, "b": 5.517, "c": 17.196}, "sites": [["Nd", "4c", 0.0164, 0.25, 0.148], ["Nd", "4c", 0.483, 0.25, 0.8626], ["P", "8d", 0.1949, 0.5451, 0.9972], ["S", "4c", 0.0124, 0.25, 0.3175], ["S", "4c", 0.4844, 0.25, 0.6894]], "relaxed_in": "r²SCAN", "starting_structure": "a calculated one from the Materials Project"}, "values": {"stable_charges": null, "transition_levels": null, "formation_energy_with_fermi_level_at_valence_band_top_eV": null, "formation_energy_with_fermi_level_in_mid_gap_eV": null}, "ground_state": {"method": "r²SCAN", "program": "our DFT code", "energy_above_hull_meV_per_atom": 0, "magnetic_order_without_4f_moments": "none"}, "notes_on_the_results": {"notes": ["Charges from +2 to −2 were calculated, in a supercell of 96 atoms whose images lie 11.2 Å apart. There, at one mean-value k-point, away from Γ, VASP relaxed 18 defect structures with PBEsol, and then, with r²SCAN, the best at each charge that the defect held. A relaxation stops, often at its first step in the second functional, once it is predicted to gain under 4 meV more in the first or 8 meV in the second, and that gain is counted. One that runs out of steps may have up to 50 meV left. The size correction (after Kumagai and Oba) uses a static permittivity of 15.6 to 17.6 by axis. Of two sites it is on the one that is lowest at a charge of 0, by 0.26 eV in PBEsol. Its other charges were started only there, and on another site its levels may differ.", "The band edges are HSE06's, by our DFT code, 0.8 eV apart. Aligned by the mean electrostatic potential, HSE06's valence-band top lies 0.26 eV below r²SCAN's, and its conduction-band bottom level with r²SCAN's, whose gap is 0.50 eV with the supercell's settings. The 4f electrons of Nd are held in the core, so any band edge, level or trapping that they would bring is left out. Unless it is said below, a deep level stays put while those edges move, so its depth changes by that edge's shift.", "The defect's levels aren't settled, since the search for a trapped hole found only one that has at most a quarter of its orbital on any one atom, and whose depth this method can't give.", "What follows is what came out all the same, and none of it is settled. The states that are counted give no level in the gap.", "At a charge of 0, it has 3 Nd at 2.41 to 2.45 Å, where S had 5 Nd at 2.83 to 2.91 Å (of which 2 Nd are now 3.16 to 3.26 Å away), and lies 0.4 Å off the site.", "Formation energy, not settled: 1.24 eV with the Fermi level in mid-gap (1.24 eV at the valence-band top and 1.24 eV at the conduction-band bottom), under the conditions of growth that favour the defect most, with chemical potentials, counted from the elements at 0 K, of −4.03 eV for O and −1.84 eV for S, in equilibrium with solid NdP₅ from the Materials Project, solid NdP from the Materials Project and solid Nd₂O₂S from the Materials Project.", "These further numbers aren't settled. At a charge of +1 the search for a trapped hole found one that is bound by 0.20 eV, but only 12% of it lies on its leading atom. The distortion that traps the hole costs 0.19 eV, so that its light would peak at 0.37 eV.", "The remaining notes are on the crystal's structure and ground state.", "Learned potentials relaxed some other structures of this formula and put them higher, and DFT didn't calculate them, so one may still be lower.", "In r²SCAN, a gap as narrow as this crystal's is often half the real one, or less."], "on_the_method": {"known_error": "This sort of defect wasn't checked systematically, but donors' levels deeper than 0.1 eV were 0.4 eV from measured ones on average, and anion vacancies' 0.6 eV; formation energies were 0.5 eV off for Schottky and Frenkel pairs, nearly all in halides, and a like calculation of neutral oxygen vacancies was 0.8 eV off."}}, "run_times": {"this_property": ["Our DFT code, r²SCAN single point (24 atoms, 18 k-points): 12 s on 4 vCPUs (AMD EPYC).", "Our DFT code, HSE06 single point with band energies (24 atoms, 36 k-points, bands at 5 k-points): 7.1 min on 32 vCPUs (AMD EPYC).", "Our DFT code, r²SCAN single point with band energies (24 atoms, 36 k-points, bands at 4 k-points): 25 s on 4 vCPUs (AMD EPYC).", "Our DFT code, r²SCAN DFPT Γ-point phonons, permittivity and Born charges with their ground state (24 atoms, 50 k-points, 6×6×6 k-mesh for the field's response in a reduced basis): 22 min on 16 vCPUs (AMD EPYC).", "pydefect, finite-size charge corrections, 38 runs: 2 to 4 s each on 4 vCPUs (AMD EPYC), summing to 1.8 min.", "Its runs, timed or not, include those on the perfect crystal, and any on an element, but not those behind its hull of competing phases."]}}